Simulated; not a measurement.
{"formula": "ScMg2Zr", "space_group": "P4mm", "property": "plasma frequency and Fermi velocity", "method": {"name": "r²SCAN", "program": "The DFT code and BoltzTraP2 26.3.1", "known_error": "In our tests on 28 metals, its plasma frequencies missed the measured ones by 13% in the median and were mostly too high, most of all in the magnets Fe and FeSn, at 1.7 and 2.6 times the measured."}, "notes": ["BoltzTraP2 interpolated the bands from 528 irreducible k-points. The sums over the Fermi surface are at 300 K, without spin–orbit coupling. The plasma frequency is Drude's, unscreened. All electrons are taken to have one mean free path λ, which isn't calculated. Correlations that make electrons heavier are left out."], "structure": {"cell": {"a": 3.242, "c": 8.81}, "sites": [["Sc", "1a", 0, 0, 0], ["Mg", "1a", 0, 0, 0.4974], ["Mg", "1b", 0.5, 0.5, 0.7377], ["Zr", "1b", 0.5, 0.5, 0.2418]], "relaxed_in": "r²SCAN", "starting_structure": "a calculated one from the Alexandria database"}, "values": {"plasma_frequency_eV": 3.32, "rms_fermi_velocity_1e5_m_per_s": 5.07, "resistivity_times_mean_free_path_1e-16_ohm_m2": 24.4, "lowest_plasma_frequency_eV": 1.95, "highest_plasma_frequency_eV": 3.82, "resistivity_times_mean_free_path_along_best_axis_1e-16_ohm_m2": 18.6, "resistivity_times_mean_free_path_along_worst_axis_1e-16_ohm_m2": 63.7}, "ground_state": {"method": "r²SCAN", "program": "dft", "energy_above_hull_meV_per_atom": 0, "magnetic_order": "none"}, "notes_on_the_results": {"notes": ["The plasma frequency is 3.82 eV in the ab plane and 1.95 along c, with a root mean square of 3.32. On their own k-mesh, these sums have 0.38 states per eV and atom at the Fermi level.", "The resistivity times λ is 18.6 × 10⁻¹⁶ Ω m² in the ab plane and 63.7 along c, with a harmonic mean of 24.4."]}, "run_times": {"this_property": ["r²SCAN single point with band energies, 5 runs (4 atoms, 432 k-points): from 11 s (bands at 90 k-points) to 24 s (bands at 320 k-points) on 4 vCPUs (AMD EPYC), summing to 90 s.", "BoltzTraP2, band interpolation and Boltzmann transport, 3 runs (4 atoms, 4 bands): from 3 s (90 irreducible k-points) to 5 s (528 irreducible k-points) on 4 vCPUs (AMD EPYC), summing to 11 s.", "Together these used 6.7 vCPU-minutes."]}}